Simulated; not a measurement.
{"formula": "Tl2UPuBr8", "space_group": "P2/m", "property": "magnetic ordering temperature, exchange couplings and magnons", "method": {"name": "r²SCAN+U (U = 1 eV on uranium and 1 eV on Pu) fit to collinear orders' energies, with a classical Monte Carlo", "program": "The DFT code and UppASD 6.0.2", "known_error": "Our tests had too few crystals with such spins to give its error."}, "notes": ["These values belong to the calculated collinear order, which may well not be the real one, and another order would have others.", "Because of the f moments of Pu and U, none of the figures below is given as a value.", "The couplings are from the energies of collinear orders, with the relaxed crystal held. 22 runs were made, in cells of up to 24 atoms. The k-meshes have 24 to 48 points.", "The Curie–Weiss temperature is much rougher than an ordering temperature, and can have the wrong sign where couplings compete.", "With a U the couplings and magnons may still be too strong. Classical spins order too low, which can hide that in the temperature.", "The remaining notes are on the crystal's structure and ground state.", "The ground state's moments on uranium and plutonium are the spins alone, without the orbital moments that spin–orbit coupling brings. The real moments on uranium and plutonium, and their order, may be quite different, or they may vanish.", "In our tests on UO₂, CeO₂ and CeF₃, the gap in r²SCAN+U was about 1 to 3 eV too narrow (against the measured gaps in Chen and Kaltsoyannis, J. Phys. Chem. C 126, 11426, 2022; Lukens et al., Chemical Science, 2023; and Itoh et al., Journal of Luminescence, 2009).", "r²SCAN+U can choose the wrong magnetic order, or give one to a crystal that really has none."], "caution": "Some of these results are doubtful; see the notes after them.", "values": {"neel_temperature_K": null}, "structure": {"cell": {"a": 7.031, "b": 8.977, "c": 7.588, "beta": 91.71}, "sites": [["Tl", "2i", 0, 0.252, 0], ["U", "1g", 0.5, 0, 0.5], ["Pu", "1h", 0.5, 0.5, 0.5], ["Br", "2m", 0.2781, 0, 0.1768], ["Br", "2n", 0.2837, 0.5, 0.181], ["Br", "4o", 0.2677, 0.2517, 0.6294]], "relaxed_in": "r²SCAN+U (U = 1 eV on uranium and 1 eV on Pu)", "starting_structure": "a calculated one from the Alexandria database"}, "ground_state": {"method": "r²SCAN+U", "program": "dft", "energy_above_hull_meV_per_atom": 72, "magnetic_order": "antiferromagnetic"}, "notes_on_the_results": {"notes": ["They are fitted to E = −Σ J e·e over pairs of unit vectors, so a positive J favours parallel spins. There are 7 couplings, out to 8.8 Å, which take in those of longer bonds. Of the couplings, 5 are too small to tell from none, and taken as none. The fit misses the energies by 0.05 meV per spin, where those energies span 3.2 meV per spin. So large a misfit could hide weak couplings that matter, so the results are rough. The spins are U 3.0 and Pu 5.0 μB, by the orders' net moments. Spin–orbit coupling is left out, and the functional describes the f moments of Pu and U badly, so what follows may be far from the truth.", "The chief couplings in meV, each with the first atom's number of such neighbours and how their spins lie: U–Pu +1.54 (2 at 4.49 Å, parallel), +0.02 (4 at 8.34 Å, opposed).", "All of one atom's couplings add up to: U +3.02, Pu +3.02 meV. In such a sum each counts as positive where it favours this order. In the model, parallel spins lie 0.06 meV per spin below this order, with the structure held.", "Cooled in UppASD, the model ends in a spiral or canted state, 0.06 meV per spin below this order. That gain is 4.0% of the cooled state's energy. In that state the U–Pu pairs at 8.34 Å that are opposed in this order have a mean cosine of +1.00. The gain is under twice what the fit misses its own energies by, so it doesn't show which state is really lower.", "In a classical Monte Carlo (UppASD) the cooled state orders at 1.6 K, against 12 K in mean field. That state isn't the collinear order that was calculated. In one direction its order has next to no stiffness, since its layers or chains are hardly coupled or since couplings cancel, and a lone layer or chain of such spins never quite orders. So the Monte Carlo's figure is only an estimate: the temperature at which the order spreads across the finite sample that was simulated, or across one of its layers. Whether and where the real crystal orders would depend on its anisotropy and on quantum fluctuations, which are left out. The Curie–Weiss temperature is +11 K for these classical spins.", "With the same couplings, quantum spins that all had one S would have mean-field and Curie–Weiss temperatures (S + 1)/S times as large as these classical ones. But the model's moments differ in size, and if the real spins do too, no such factor holds."]}, "run_times": {"this_property": ["r²SCAN+U single point, 22 runs (spin-polarised): from 35 s (12 atoms, 48 k-points) to 3.3 min (24 atoms, 24 k-points) on 16 vCPUs, summing to 35 min.", "UppASD, classical Heisenberg Monte Carlo temperature scan with the model's ground state (4 spins and 12 couplings per cell, supercells of some thousands of spins): 2.5 min on 16 vCPUs (AMD EPYC).", "Together these used 9.9 vCPU-hours."]}}